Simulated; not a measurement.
{"formula": "AuTiS2", "space_group": "P6_3/mmc", "property": "altermagnetism and spin splitting", "method": {"name": "r²SCAN", "program": "dft", "known_error": "Its classing of a given order agreed with a second analysis for all 137 antiferromagnets in our tests, so it is as sure as the calculated order and structure."}, "notes": ["The values leave out spin–orbit coupling.", "The remaining notes are on the crystal's structure and ground state.", "r²SCAN can choose the wrong magnetic order, or give one to a crystal that really has none."], "caution": "The crystal's structure or ground state is in some doubt; see the notes after the results.", "structure": {"cell": {"a": 3.422, "c": 15.038}, "sites": [["Au", "2a", 0, 0, 0], ["Ti", "2c", "1/3", "2/3", 0.25], ["S", "4e", 0, 0, 0.1534]], "relaxed_in": "r²SCAN", "starting_structure": "a calculated one from the Alexandria database"}, "values": {"is_altermagnet": false, "largest_spin_moment_within_a_sphere_μB": 0.66}, "ground_state": {"method": "r²SCAN", "program": "dft", "energy_above_hull_meV_per_atom": 49, "magnetic_order": "antiferromagnetic"}, "notes_on_the_results": {"notes": ["In the calculated order, spins are parallel out to 6.84 Å, and opposed in all of the Ti–Ti pairs at 7.77 Å and in all at 8.49 Å. The real crystal's pattern can be another.", "It isn't an altermagnet, since an inversion takes one spin's atoms to the other's, which makes the two spins' bands the same at every k-point. None of the orders that were searched is one.", "The remaining notes are on the crystal's structure and ground state.", "Calculated moments can open a gap as narrow as this crystal's in one that is really a metal, as r²SCAN's do in TaSe₂, though a real gap may also be wider."]}}